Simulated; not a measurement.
{"formula": "ScMgRu4Ga2", "space_group": "P4/mmm", "property": "electric field gradients and quadrupole couplings", "method": {"name": "r²SCAN", "program": "dft", "known_error": "In our tests on 74 crystals, none a known magnet or with a U, 83 quadrupole couplings lay typically 10% from the measured ones, but small ones can be far off, and in four salts with nearly degenerate d orbitals Fe's Mössbauer splittings were mostly 1.6 to 3 times too large."}, "notes": ["The gradients are for atoms at rest. Vzz is the tensor's principal value of largest size. A coupling is the size of eQVzz/h, for the isotope's tabulated quadrupole moment Q (Stone, IAEA, INDC(NDS)-0833, 2021). A site's number counts its element's sites in the structure's order.", "The gradients are those of the magnetic state, whose order, uneven filling of the orbitals or slight distortion can give a site a gradient or an asymmetry that the structure's symmetry forbids. Where it makes a site's atoms differ, the largest is given. An NQR line leaves out the hyperfine field of that order, which would split it."], "caution": "Some of these results are doubtful; see the notes after them.", "structure": {"cell": {"a": 4.359, "c": 6.098}, "sites": [["Sc", "1a", 0, 0, 0], ["Mg", "1d", 0.5, 0.5, 0.5], ["Ru", "4i", 0, 0.5, 0.2588], ["Ga", "1b", 0, 0, 0.5], ["Ga", "1c", 0.5, 0.5, 0]], "relaxed_in": "r²SCAN", "starting_structure": "a calculated one from the Open Quantum Materials Database"}, "values": {"sites": {"Sc": {"Vzz_1e21_V_per_m2": -0.51, "asymmetry": 0.0, "isotope": "45Sc", "quadrupole_coupling_size_MHz": 2.72, "highest_NQR_line_MHz": 0.582}, "Mg": {"Vzz_1e21_V_per_m2": 0.45, "asymmetry": 0.0, "isotope": "25Mg", "quadrupole_coupling_size_MHz": 2.14, "highest_NQR_line_MHz": 0.643}, "Ru": {"Vzz_1e21_V_per_m2": -2.05, "asymmetry": 0.58, "isotope": "101Ru", "quadrupole_coupling_size_MHz": 22.8, "highest_NQR_line_MHz": 6.47}, "Ga1": {"Vzz_1e21_V_per_m2": -0.62, "asymmetry": 0.0, "Vzz_axis": "along c", "isotope": "69Ga", "quadrupole_coupling_size_MHz": 2.56, "highest_NQR_line_MHz": 1.28}, "Ga2": {"Vzz_1e21_V_per_m2": 1.01, "asymmetry": 0.0, "Vzz_axis": "along c", "isotope": "69Ga", "quadrupole_coupling_size_MHz": 4.19, "highest_NQR_line_MHz": 2.1}}}, "ground_state": {"method": "r²SCAN", "program": "dft", "energy_above_hull_meV_per_atom": 117, "magnetic_order": "ferromagnetic", "kind_of_order_is_decided_in_this_method": false}, "notes_on_the_results": {"notes": ["By Löwdin's projections, Ga1's p orbital along the axis of Vzz holds 0.79 electrons, and the two across it 0.83 each on average; Ga2's p orbital along the axis of Vzz holds 0.84 electrons, and the two across it 0.82 each on average. These counts move charge from anions to cations, so they compare only between sites with like neighbours, and to about 0.03 electron. In our tests an imbalance of under 0.2 electron followed the gradient poorly.", "At Sc, Mg and Ru, a coarser mesh of k-points may change the gradient by up to a quarter, or by 0.04 × 10²¹ V/m² where it is small.", "The remaining notes are on the crystal's structure and ground state.", "The magnetic order is undecided, since the lowest states are too close to rank with confidence. DFT often gives a metal weak moments that the real one lacks, so this one's may not be real.", "The ground state leaves out spin–orbit coupling, which is strong on Ru, and can change or remove the moments, and with them the order and any gap."]}, "run_times": {"this_property": ["r²SCAN single point with electric field gradients, 2 runs (8 atoms, spin-polarised): 22 s (1,694 k-points) and 76 s (3,380 k-points) on 16 vCPUs (Intel Xeon).", "r²SCAN single point (8 atoms, 768 k-points, spin-polarised): 78 s on 4 vCPUs (Intel Xeon).", "Together these used 31 vCPU-minutes."]}}